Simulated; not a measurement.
{"formula": "BiIn2Se4", "space_group": "Imma", "property": "orbital make-up of the electronic states", "method": {"name": "r²SCAN+rVV10, with Löwdin's projections of the states", "program": "our DFT code", "known_error": "In our tests on 61 crystals, our DFT code and VASP agreed within 0.05 eV on a centre and 1 point on a share nine times in ten, but another choice of orbitals often changes a share by 10 to 60% of itself, and typically moves a centre by 0.1 eV, or by 0.3 for an early metal's d and 0.7 for a metal's p."}, "notes": ["Our DFT code projects the states on free atoms' orbitals, made orthogonal by Löwdin's method, and our own script averages over energy, so counts and shares are approximate.", "A shell's centre is the mean energy of the middle 80% of its filled states, over all its element's atoms, and its marks are the means around their 10% and 90% points. Its count includes its share of the bonds, so a formally empty shell has one too.", "Energies are from the Fermi level, and states are counted down to −17 eV. A shell may have gaps between its marks, so its centre is a mean and needn't be a level. Weight in a distant band can pull a mark far out, and the centre too.", "Densities of states are of both spins, and are converged to about 5%, except beside narrow peaks and in dips. Those at the Fermi level are averaged over about 0.1 eV, so beside a steep edge they take in its tail.", "The rest of the states lies in shells that aren't named, such as most elements' outer s, or in no orbital, as between the atoms.", "These states are calculated without spin–orbit coupling, which would split Bi 6p, In 5p and Se 4p."], "caution": "The crystal's structure or ground state is in some doubt; see the notes after the results.", "values": {"filled_shells": {"Bi 6s": {"electrons_per_atom": 2.0, "centre_eV": -11.37, "lower_mark_eV": -14.7, "upper_mark_eV": -4.6}, "Bi 6p": {"electrons_per_atom": 2.3, "centre_eV": null, "lower_mark_eV": null, "upper_mark_eV": -3.0}, "In 5s": {"electrons_per_atom": 1.2, "centre_eV": -6.17, "lower_mark_eV": -11.5, "upper_mark_eV": -0.9}, "In 5p": {"electrons_per_atom": 1.5, "centre_eV": null, "lower_mark_eV": null, "upper_mark_eV": -2.5}, "Se 4p": {"electrons_per_atom": 4.5, "centre_eV": -3.66, "lower_mark_eV": -6.3, "upper_mark_eV": -2.0}}, "states_at_the_fermi_level_per_eV_per_atom": 0.24, "mean_states_per_eV_per_atom_in_ranges_from_the_fermi_level": {"−1.5 to 0 eV": 0.095, "−0.3 to 0 eV": 0.21, "0 to 0.3 eV": 0.3, "0 to 1.5 eV": 0.39}, "shares_at_the_fermi_level_percent": {"In 5s": 34, "Se 4p": 33, "In 5p": 14, "Bi 6p": 6, "the rest": 11}, "states_at_the_fermi_level_per_eV_per_atom_of_its_element": {"Bi 6s": 0.003, "Bi 6p": 0.11, "In 5s": 0.29, "In 5p": 0.12, "Se 4p": 0.14}}, "structure": {"cell": {"a": 8.259, "b": 8.392, "c": 11.779}, "sites": [["Bi", "4a", 0, 0, 0], ["In", "4c", 0.25, 0.25, 0.25], ["In", "4e", 0, 0.25, 0.6334], ["Se", "8h", 0, 0.0226, 0.2491], ["Se", "8i", 0.2488, 0.25, 0.0105]], "relaxed_in": "r²SCAN+rVV10", "starting_structure": "a calculated one from the Alexandria database"}, "ground_state": {"method": "r²SCAN+rVV10", "program": "our DFT code", "energy_above_hull_meV_per_atom": 87, "magnetic_order": "none"}, "notes_on_the_results": {"notes": ["Part of Bi 6p lies far down, among the s bands, which pull its lower mark down to −11.3 eV, and can pull its centre too, which comes out at −4.97 eV, so neither is given as a value.", "Part of In 5p lies far down, among the s bands, which pull its lower mark down to −14.3 eV, and can pull its centre too, which comes out at −6.41 eV, so neither is given as a value.", "Within 1.5 eV of the Fermi level the density of states, per eV and atom and averaged over about 0.1 eV, is highest (0.52) at +0.75 eV. Within 1.5 eV of the Fermi level it is lowest (0.016) at −1.35 eV.", "The remaining notes are on the crystal's structure and ground state.", "The crystal lies 87 meV per atom above another structure of this formula, one built by analogy with a form of BiGa₂Se₄, in space group P4/nnc."]}, "run_times": {"this_property": ["Our DFT code, r²SCAN+rVV10 single point with density of states (14 atoms, 6×6×6 k-mesh, 10×10×10 k-mesh for the density of states): 61 s on 16 vCPUs (AMD EPYC)."]}}